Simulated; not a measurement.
{"material": "amorphous Ge₄₁S₅₉", "nominal_atomic_percent": {"Ge": 41.0, "S": 59.0}, "how_its_cells_were_made": "A learned potential (a NEP) cooled 6 melts of about 100 atoms (starting temperature 1200 K) at 0.7 K/ps, under 0.3 GPa, and another, PET-MAD, annealed them. VASP, in r²SCAN+rVV10 without spin, then relaxed each glass's atoms and volume at 0 K. The melts were cooled under a load, which was chosen to bring six trial glasses near their measured densities. So fast a quench leaves more disorder than a real glass has, and the composition may really crystallise or unmix.", "cell": "Number 1 of 6. One cell's values scatter about the glass's.", "atoms_in_the_cell": {"Ge": 41, "S": 59}, "structure": {"method": "A learned potential's quench, last relaxed in r²SCAN+rVV10 by our DFT code.", "cubic_cell_side_angstrom": 13.644, "positions_angstrom": {"Ge": [[12.43, 3.23, 7.59], [7.94, 6.5, 7.02], [12.63, 9.55, 11.76], [12.1, 2.18, 3.17], [1.12, 11.55, 11.33], [0.82, 5.74, 10.46], [5.29, 6.36, 4.96], [8.78, 5.82, 13.36], [0.22, 1.72, 10.14], [12.8, 10.73, 2.64], [4.52, 1.0, 3.9], [9.85, 11.89, 3.92], [1.37, 2.67, 5.01], [10.8, 5.22, 2.46], [0.06, 7.77, 9.14], [2.83, 3.01, 11.41], [8.13, 13.46, 6.84], [1.42, 9.74, 8.41], [3.18, 2.68, 0.86], [7.58, 3.14, 8.14], [1.7, 6.0, 7.14], [9.24, 13.06, 10.72], [8.77, 3.15, 11.43], [5.63, 11.67, 5.97], [1.53, 8.26, 4.11], [8.56, 9.91, 6.43], [8.04, 2.02, 2.82], [3.15, 9.4, 5.51], [1.17, 13.5, 3.07], [12.18, 6.69, 13.37], [4.67, 5.01, 7.15], [6.03, 8.25, 13.03], [8.15, 13.63, 4.4], [8.49, 0.2, 0.93], [12.17, 9.7, 6.05], [13.51, 0.87, 12.58], [2.76, 4.71, 2.59], [9.32, 3.62, 5.08], [4.35, 7.61, 1.8], [8.72, 10.45, 0.69], [6.92, 11.51, 11.98]], "S": [[1.16, 0.48, 5.21], [6.42, 9.85, 6.99], [5.81, 2.06, 2.31], [3.19, 8.54, 7.57], [9.08, 9.77, 4.23], [9.22, 4.67, 7.56], [2.45, 1.75, 9.66], [9.06, 6.48, 1.82], [11.55, 8.87, 13.59], [1.22, 2.86, 13.06], [11.0, 1.75, 5.03], [0.44, 10.81, 6.74], [2.96, 5.12, 10.57], [9.42, 0.92, 12.64], [6.16, 8.91, 1.53], [3.44, 11.59, 5.72], [10.86, 5.32, 4.64], [9.36, 8.16, 7.55], [6.85, 13.14, 10.61], [12.99, 8.64, 3.98], [7.58, 6.47, 4.84], [6.44, 12.16, 3.95], [3.08, 0.5, 1.99], [1.18, 9.46, 12.13], [10.89, 3.14, 1.57], [2.18, 8.16, 1.95], [7.92, 7.49, 12.12], [1.14, 3.51, 7.02], [10.72, 5.4, 12.31], [4.54, 2.45, 12.7], [3.43, 3.25, 4.36], [6.78, 3.27, 10.17], [4.9, 8.58, 4.37], [12.69, 6.15, 1.81], [12.71, 1.04, 8.38], [6.84, 12.17, 0.54], [9.06, 1.41, 8.08], [1.41, 11.35, 2.88], [7.66, 3.95, 13.34], [5.97, 13.34, 7.37], [5.04, 5.63, 2.71], [11.79, 8.25, 10.16], [13.04, 4.02, 9.99], [6.14, 6.45, 8.27], [0.17, 3.58, 3.39], [9.09, 10.86, 11.96], [0.58, 6.32, 12.62], [11.97, 11.86, 4.65], [5.42, 9.92, 11.65], [4.27, 6.93, 13.26], [1.93, 6.19, 4.8], [12.49, 11.66, 11.08], [13.13, 7.0, 7.15], [1.8, 13.15, 12.62], [12.92, 0.42, 2.03], [6.08, 3.17, 6.55], [10.13, 12.16, 1.58], [9.52, 11.71, 7.39], [2.34, 11.49, 9.48]]}}, "density": {"method": "The volume that VASP's r²SCAN+rVV10 gave after the learned potential's quench.", "known_error": "It was about 4% under the measured density in 32 chalcogenide glasses and films.", "g_per_cm3": 3.18}, "thermal_conductivity": {"method": "Calculated by the harmonic theory of Allen and Feldman, in r²SCAN+rVV10 without spin, by our plane-wave PAW DFT code. That relaxed the cell's atoms again at its volume, to 0.003 eV/Å, and found its force constants by perturbation theory, at 300 eV and Γ. They were interpolated to 4×4×4 wavevectors, with the long-ranged forces of the Born charges. A mode's diffusivity sums its couplings to the others by the heat flux, and we gave that sum's delta function a Gaussian's standard deviation of 0.59 meV, which is four spacings of the lower half of the modes. The modes have Bose–Einstein statistics, and the structure is frozen at every temperature. Anharmonicity, the long free paths of sound waves, any electrons' heat and a film's interfaces are left out.", "known_error": "It usually reads low, and it failed its check on changes. For about 35 chalcogenide glasses and films at room temperature, it gave a median of about 0.75 of the measured value, and 0.6 to 1.15 for eight in ten. Most bulk selenides read about 0.7, as did Ge₂Sb₂Te₅, the best-measured film, while one laboratory's films and two Te-rich glasses mostly read high. It followed the changes among bulk Ge–Ga–Se glasses, but among like tellurides it did worse than assuming none. Other temperatures are unchecked, and many such glasses soften or crystallise below 600 K.", "at_300_k_w_per_m_k": 0.22, "along_x_y_and_z_at_300_k_w_per_m_k": [0.186, 0.256, 0.219], "by_temperature_w_per_m_k": {"100 K": 0.176, "150 K": 0.198, "200 K": 0.209, "250 K": 0.216, "300 K": 0.22, "400 K": 0.225, "500 K": 0.227, "600 K": 0.228}}, "dielectric_response": {"method": "Perturbation theory in r²SCAN+rVV10 by our DFT code, on one shifted k-point, with the ions' part from the harmonic modes at Γ. One soft mode can dominate that part in a cell.", "known_error": "These weren't checked against measurements, and defect levels in a quenched cell's gap can inflate them. In 99 chalcogenide cells the electronic constant was a median 6% above that of a method in VASP, and the static one 9%.", "electronic_dielectric_constant": 6.14, "static_dielectric_constant": 11.4, "mean_born_charges_e": {"Ge": 2.35, "S": -1.63}}, "run_times": ["r²SCAN+rVV10 relaxation, perturbation theory with a field and Allen–Feldman sums in our DFT code (100 atoms): 537 s on 16 vCPUs (AMD EPYC)."]}